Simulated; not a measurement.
{"formula": "NiAuBi3", "space_group": "C2/m", "property": "plasma frequency and Fermi velocity", "method": {"name": "r²SCAN", "program": "The DFT code and BoltzTraP2 26.3.1", "known_error": "In our tests on 28 metals, its plasma frequencies missed the measured ones by 13% in the median and were mostly too high, most of all in the magnets Fe and FeSn, at 1.7 and 2.6 times the measured."}, "notes": ["BoltzTraP2 interpolated the bands from 614 irreducible k-points. The sums over the Fermi surface are at 300 K, without spin–orbit coupling. The plasma frequency is Drude's, unscreened. All electrons are taken to have one mean free path λ, which isn't calculated. Correlations that make electrons heavier are left out."], "structure": {"cell": {"a": 15.575, "b": 4.083, "c": 7.696, "beta": 92.59}, "sites": [["Ni", "4i", 0.206, 0, 0.0602], ["Au", "4i", 0.4017, 0, 0.4632], ["Bi", "4i", 0.0734, 0, 0.2775], ["Bi", "4i", 0.2448, 0, 0.7158], ["Bi", "4i", 0.3898, 0, 0.0839]], "relaxed_in": "r²SCAN", "starting_structure": "a calculated one from the Alexandria database"}, "values": {"plasma_frequency_eV": 4.29, "rms_fermi_velocity_1e5_m_per_s": 6.7, "resistivity_times_mean_free_path_1e-16_ohm_m2": 18.5, "lowest_plasma_frequency_eV": 3.32, "highest_plasma_frequency_eV": 5.28, "resistivity_times_mean_free_path_along_best_axis_1e-16_ohm_m2": 12.3, "resistivity_times_mean_free_path_along_worst_axis_1e-16_ohm_m2": 29.0}, "ground_state": {"method": "r²SCAN", "program": "dft", "energy_above_hull_meV_per_atom": 30, "magnetic_order": "none"}, "notes_on_the_results": {"notes": ["The plasma frequency is 5.28 eV along b, 4.04 at 28° from c and 3.32 at 4° from [101], with a root mean square of 4.29. On their own k-mesh, these sums have 0.38 states per eV and atom at the Fermi level.", "The resistivity times λ is 12.3 × 10⁻¹⁶ Ω m² along b, 21.6 at 29° from c and 29.0 at 4° from [101], with a harmonic mean of 18.5.", "The remaining notes are on the crystal's structure and ground state.", "Another structure of this formula, one from Alexandria in space group P2_1/m, lies 9 meV per atom below the crystal."]}, "run_times": {"this_property": ["r²SCAN single point with band energies, 5 runs (10 atoms, 200 k-points): from 14 s (bands at 85 k-points) to 44 s (bands at 320 k-points) on 16 vCPUs, summing to 2.3 min.", "BoltzTraP2, band interpolation and Boltzmann transport, 3 runs (10 atoms, 7 bands): from 4 s (85 irreducible k-points) to 7 s (614 irreducible k-points) on 4 vCPUs (AMD EPYC), summing to 15 s.", "Together these used 38 vCPU-minutes."]}}